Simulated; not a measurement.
{"formula": "Sr2AlOsO6", "space_group": "Fm-3m", "property": "relaxed structure and formation energy", "method": {"name": "r²SCAN", "program": "dft", "known_error": "On oxides and halides in our tests, it missed measured formation enthalpies by 0.07 eV per atom and volumes by 1% on average. Its competing phases and elements may have used any of our builds. Put on one zero, their energies agreed within 0.13 meV per atom in nine of ten, but about one magnetic run in fifty ended in another state."}, "notes": ["A learned potential took the relaxation's first steps, and DFT finished it. No distortion of lower symmetry was looked for, except any that an order of spins or orbitals brings, so the crystal may be unstable against one.", "The values with spin–orbit coupling rest on a further run, with no atom moved and the spins started along c. All the others leave it out.", "The hull is built from a list of measured and predicted phases of these elements, in the same method. Most of those were relaxed by a learned potential and then loosely by DFT, which in a few left the potential's cell as it was.", "In our tests the cohesive energies of 22 transition metals missed by 0.4 eV per atom on average, and a compound carries its elements' errors in proportion.", "The formation energy is relative to fcc Sr (ferromagnetic in r²SCAN, unlike the real metal; the moments lower that metal by about 8 meV per Sr atom), fcc Al, hcp Os and O₂ molecules.", "Our list of phases has no other structure of this formula, so none was compared.", "Its gap is called direct or indirect in the zone of the magnetic cell, which is twice as large as the crystal's primitive cell and folds its bands.", "The magnetic orders were compared without spin–orbit coupling, which is strong on Os, and can change which is lowest.", "r²SCAN can choose the wrong magnetic order, or give one to a crystal that really has none."], "caution": "Some of these results are doubtful; see the notes after them.", "values": {"formation_energy_eV_per_atom": -2.626, "energy_above_hull_meV_per_atom": 0, "cohesive_energy_eV_per_atom": 5.86, "band_gap_eV": 0.52, "gap_is_direct": false, "least_direct_gap_eV": 0.96, "density_g_per_cm3": 7.06, "volume_Å3_per_atom": 11.5, "magnetic_order": "antiferromagnetic", "kind_of_order_is_decided_in_this_method": true, "net_moment_μB_per_formula_unit": 0.0, "formation_energy_with_spin_orbit_eV_per_atom": -2.628, "band_gap_with_spin_orbit_eV": 0.54, "dimensions_of_bonding": 3, "is_polar": false, "nearest_neighbours_Å": {"Al–O": 1.9, "Os–O": 1.96, "Sr–O": 2.73}, "neighbours": {"Sr": "12 O at 2.73 Å [SrO₁₂ cuboctahedron]", "Al": "6 O at 1.90 Å [AlO₆ octahedron]", "Os": "6 O at 1.96 Å [OsO₆ octahedron]", "O": "1 Al at 1.90 Å, 1 Os at 1.96 Å (Al–O–Os 180°) and 4 Sr at 2.73 Å"}, "shortest_distances_of_other_pairs_Å": {"Sr–Al": 3.34, "Sr–Os": 3.34, "Sr–Sr": 3.86, "Al–Os": 3.86}, "lowest_mixture_of_other_formulas": [{"formula": "Sr2OsO5", "space_group": "C2/m", "share_of_atoms": 0.5, "formation_energy_eV_per_atom": -2.281, "structure_is_from": "our own calculations"}, {"formula": "SrAl2O4", "space_group": "P2_1", "share_of_atoms": 0.35, "formation_energy_eV_per_atom": -3.323, "structure_is_from": "the Materials Project"}, {"formula": "Sr2Os2O7", "space_group": "Imma", "share_of_atoms": 0.138, "formation_energy_eV_per_atom": -1.987, "structure_is_by_analogy": true}, {"formula": "Os", "share_of_atoms": 0.013}], "energy_above_that_mixture_meV_per_atom": -49}, "structure": {"cell": {"a": 7.719}, "sites": [["Sr", "8c", 0.25, 0.25, 0.25], ["Al", "4a", 0, 0, 0], ["Os", "4b", 0.5, 0.5, 0.5], ["O", "24e", 0.2464, 0, 0]], "relaxed_in": "r²SCAN", "before_relaxation": {"source": "a calculated one from the Alexandria database", "space_group": "Fm-3m", "cell": {"a": 7.801}, "sites": [["Sr", "8c", 0.25, 0.25, 0.25], ["Al", "4a", 0, 0, 0], ["Os", "4b", 0.5, 0.5, 0.5], ["O", "24e", 0.246, 0, 0]]}}, "notes_on_the_results": {"notes": ["Through its 12 O, Sr shares faces with 6 Sr, 4 Al and 4 Os, and corners with 12 Sr. Through its 6 O, Al shares faces with 8 Sr, and corners with 6 Os. Through its 6 O, Os shares faces with 8 Sr, and corners with 6 Al.", "The relaxed crystal is itself among the listed phases, one from Alexandria.", "Without a U, the gap in r²SCAN of a compound with moments on an open d shell can be several times too narrow."]}, "run_times": {"relaxation_and_ground_state": ["The learned potential PET-MAD, first guess at the structure, which DFT may not use (10 atoms): 13 s on 4 vCPUs (AMD EPYC).", "r²SCAN single point, 8 runs: from 3 s (10 atoms, 6×6×6 k-mesh, light settings) to 26 s (20 atoms, 108 k-points, spin-polarised, light settings) on 4 vCPUs, summing to 80 s.", "r²SCAN single point (20 atoms, 245 k-points, spin-polarised): 9 s on 16 vCPUs (Intel Xeon).", "r²SCAN relaxation (10 atoms, 6×6×6 k-mesh, spin-polarised, 5 steps): 18 s on 4 vCPUs (Intel Xeon).", "r²SCAN relaxation (20 atoms, 245 k-points, spin-polarised, 5 steps): 12 s on 16 vCPUs (Intel Xeon).", "r²SCAN single point with band energies, 2 runs (20 atoms, 245 k-points, spin-polarised): 13 s (bands at 19 k-points) and 19 s (bands at 79 k-points) on 16 vCPUs (Intel Xeon).", "r²SCAN single point with band energies (20 atoms, 64 k-points, bands at 12 k-points, spin-polarised): 31 s on 4 vCPUs (Intel Xeon).", "r²SCAN+SOC single point with band energies (20 atoms, 64 k-points, bands at 12 k-points): 22 s on 16 vCPUs (Intel Xeon).", "Together these used 29 vCPU-minutes."]}}